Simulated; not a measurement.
{"formula": "MnIn2Cr2S6", "space_group": "C2/m", "property": "relaxed structure and formation energy", "method": {"name": "r²SCAN", "program": "dft", "known_error": "On magnetic metals in our tests, it missed measured formation enthalpies by 0.08 eV per atom and volumes by 2% on average. Its competing phases and elements may have used any of our builds. Put on one zero, their energies agreed within 0.13 meV per atom in nine of ten, but about one magnetic run in fifty ended in another state."}, "notes": ["A learned potential took the relaxation's first steps, and DFT finished it. No distortion of lower symmetry was looked for, except any that an order of spins or orbitals brings, so the crystal may be unstable against one.", "The hull is built from a list of measured and predicted phases of these elements, in the same method. Most of those were relaxed by a learned potential and then loosely by DFT, which in a few left the potential's cell as it was.", "In our tests the cohesive energies of 22 transition metals missed by 0.4 eV per atom on average, and a compound carries its elements' errors in proportion.", "The states at the Fermi level are averaged over about 0.1 eV.", "A label such as S1 counts that element's sites, in the structure's order.", "Our list of phases has no other structure of this formula, so none was compared.", "Without a U, r²SCAN can turn an insulating sulfide or selenide with moments into a metal, as r²SCAN did GaV₄S₈ in our tests, though most such metals had no gap in HSE06 either.", "r²SCAN can give a metal moments that are too large, or that the real one lacks, and can choose the wrong order."], "caution": "Some of these results are doubtful; see the notes after them.", "structure": {"cell": {"a": 6.303, "b": 10.902, "c": 6.582, "beta": 108.51}, "sites": [["Mn", "2a", 0, 0, 0], ["In", "4h", 0, 0.1669, 0.5], ["Cr", "4g", 0, 0.3343, 0], ["S", "4i", 0.2627, 0, 0.7805], ["S", "8j", 0.2384, 0.1754, 0.2192]], "relaxed_in": "r²SCAN", "before_relaxation": {"source": "a calculated one from the Alexandria database", "space_group": "C2/m", "cell": {"a": 6.121, "b": 10.66, "c": 7.209, "beta": 107.11}, "sites": [["Mn", "2a", 0, 0, 0], ["In", "4h", 0, 0.1692, 0.5], ["Cr", "4g", 0, 0.3307, 0], ["S", "4i", 0.2658, 0, 0.8172], ["S", "8j", 0.2337, 0.1693, 0.1914]]}}, "values": {"formation_energy_eV_per_atom": -0.842, "energy_above_hull_meV_per_atom": 120, "cohesive_energy_eV_per_atom": 3.82, "band_gap_eV": 0.0, "states_at_fermi_level_per_eV_per_atom": 0.11, "unenhanced_sommerfeld_coefficient_mJ_per_K2_per_mol_of_atoms": 0.25, "density_g_per_cm3": 4.5, "volume_Å3_per_atom": 19.5, "magnetic_order": "antiferromagnetic", "kind_of_order_is_decided_in_this_method": true, "net_moment_μB_per_formula_unit": 0.0, "dimensions_of_bonding": 3, "is_polar": false, "nearest_neighbours_Å": {"Cr–S": 2.44, "Mn–S": 2.52, "In–S": 2.68}, "neighbours": {"Mn": "6 S (2 at 2.52 and 4 at 2.57 Å) [MnS₆ octahedron, angles 84 to 96°]", "In": "6 S (2 at 2.68, 2 at 2.73 and 2 at 2.74 Å) [InS₆ octahedron, angles 82 to 100°]", "Cr": "6 S (2 at 2.44, 2 at 2.49 and 2 at 2.51 Å) [CrS₆ octahedron, angles 85 to 95°]", "S1": "2 Cr at 2.49 Å, 1 Mn at 2.52 Å and 2 In at 2.74 Å", "S2": "2 Cr at 2.44 and 2.51 Å, 1 Mn at 2.57 Å and 2 In at 2.68 and 2.73 Å"}, "shortest_distances_of_other_pairs_Å": {"Cr–Cr": 3.61, "Mn–Cr": 3.63, "In–In": 3.64, "Mn–In": 3.76, "In–Cr": 3.76}, "lowest_mixture_of_other_formulas": [{"formula": "MnCr2S4", "space_group": "Fd-3m", "share_of_atoms": 0.636, "formation_energy_eV_per_atom": -1.108, "structure_is_from": "the Materials Project"}, {"formula": "InS", "space_group": "P6_3/mmc", "share_of_atoms": 0.364, "formation_energy_eV_per_atom": -0.707, "structure_is_by_analogy": true}], "energy_above_that_mixture_meV_per_atom": 120}, "notes_on_the_results": {"notes": ["Through its 6 S, Mn shares edges with 4 In and 6 Cr, and corners with 4 In. Through its 6 S, In shares edges with 2 Mn, 3 In and 4 Cr, and corners with 2 Mn and 4 Cr. Through its 6 S, Cr shares edges with 3 Mn, 4 In and 3 Cr, and corners with 4 In.", "The formation energy is relative to antiferromagnetic δ-Mn (lower in r²SCAN than its usual form), tetragonal In, antiferromagnetic bcc Cr and orthorhombic S₈.", "The InS in the mixture lies 5 meV per atom below a measured form, which is in space group Pnnm (COD 1540925).", "In its magnetic order, a distortion strains the crystal by up to 0.2% and shifts atoms by up to 0.02 Å, which is averaged out in the structure that is given.", "It has no gap, as the valence and conduction bands overlap, by at least 0.26 eV."]}, "run_times": {"relaxation_and_ground_state": ["The learned potential PET-OMat, first guess at the structure, which DFT may not use (11 atoms): 12 s on 4 vCPUs (Intel Xeon).", "r²SCAN single point (11 atoms, 48 k-points, spin-polarised): 15 s on 4 vCPUs (AMD EPYC).", "r²SCAN single point, 16 runs (spin-polarised): from 10 s (11 atoms, 240 k-points, light settings) to 23 s (11 atoms, 448 k-points) on 16 vCPUs (AMD EPYC), summing to 4.4 min.", "r²SCAN relaxation, 4 runs (spin-polarised): from 27 s (11 atoms, 180 k-points, 7 steps) to 61 s (22 atoms, 90 k-points, 7 steps) on 16 vCPUs (AMD EPYC), summing to 2.9 min.", "r²SCAN single point, 9 runs (spin-polarised): from 8 s (11 atoms, 240 k-points, light settings) to 37 s (22 atoms, 224 k-points) on 16 vCPUs (AMD EPYC), summing to 2.5 min.", "r²SCAN single point with band energies, 3 runs (22 atoms, 224 k-points, spin-polarised): from 56 s (bands at 45 k-points) to 81 s (bands at 292 k-points) on 16 vCPUs (AMD EPYC), summing to 3.3 min.", "Together these used 3.5 vCPU-hours."]}}